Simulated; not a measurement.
{"formula": "Ta2O3(TeO3)2", "space_group": "P2_1/c", "property": "point defect", "of": {"defect": "N on O's site", "site": ["O", "4e", 0.2845, 0.065, 0.9104]}, "method": {"name": "r²SCAN supercell at one k-point, searched from several starting structures in PBEsol, corrected for its size, and set against HSE06's band edges", "program": "VASP 6.6.1, with our DFT code for the band edges and the permittivity, and pydefect 0.10.1 for the correction", "known_error": "Twenty-four acceptors' levels were 0.26 eV from measured ones on average, and mostly too deep; formation energies were 0.5 eV off for Schottky and Frenkel pairs, nearly all in halides, and a like calculation of neutral oxygen vacancies was 0.8 eV off."}, "notes": ["No charge more positive than +3 was calculated, though it may reach one, so a level may be missing, and the formation energy too high. Only the nearest neighbours are listed, so longer bonds may be left out. In such a compound of Ta, HSE06's gap may be too wide as well as too narrow, and the levels' depths err with it. The edges' error also passes into the formation energies of charged states, and of those with a shallow or localised carrier.", "The remaining notes are on the crystal's structure and ground state.", "In a wide-gap oxide of Ti, V, Nb, Ta, Mo or W, the gap in r²SCAN is typically 0 to 15% below the measured edge of absorption, by our tests."], "caution": "Some of these results are doubtful; see the notes after them.", "values": {"host_band_gap_eV": 4.67, "stable_charges": null, "transition_levels": [{"charges": "+3/+2", "above_valence_band_eV": 1.75, "below_conduction_band_eV": 2.92}, {"charges": "+2/+1", "above_valence_band_eV": null, "below_conduction_band_eV": null}, {"charges": "+1/-1", "above_valence_band_eV": null, "below_conduction_band_eV": null}], "formation_energy_with_fermi_level_at_valence_band_top_eV": {"+3": -1.64, "+2": 0.12, "+1": null, "0": 4.17, "-1": 6.01}, "formation_energy_with_fermi_level_in_mid_gap_eV": 3.68, "growth_for_these_energies": {"favours_the_defect": "most", "chemical_potentials_from_elements_at_0_K_eV": {"N": -1.03, "O": -1.66}, "in_equilibrium_with": ["N₂ gas at 1000 K and 1 bar", "elemental Te", "solid Ta₆O₁₃(TeO₃)₂ (structure by analogy)"]}, "unpaired_electrons": {"+3": 0, "+2": 1, "+1": 0, "-1": 0}, "capture_of_a_carrier": {"charge_before": 0, "captures": "electron", "zero_phonon_line_eV": 2.83, "relaxation_energy_eV": 1.38, "mean_phonon_energy_meV": 53, "huang_rhys_factor": 26.2, "classical_barrier_to_nonradiative_capture_eV": 0.38, "emission_peak_if_radiative_eV": 1.45, "emission_width_at_300_K_eV": 0.72}}, "structure": {"cell": {"a": 7.155, "b": 7.557, "c": 14.731, "beta": 102.78}, "sites": [["Ta", "4e", 0.0538, 0.2011, 0.9329], ["Ta", "4e", 0.3671, 0.0042, 0.5986], ["Te", "4e", 0.1292, 0.6367, 0.8162], ["Te", "4e", 0.461, 0.064, 0.8338], ["O", "2a", 0, 0, 0], ["O", "2d", 0.5, 0, 0.5], ["O", "4e", 0.0946, 0.5923, 0.6886], ["O", "4e", 0.1142, 0.0977, 0.3531], ["O", "4e", 0.1751, 0.6705, 0.0526], ["O", "4e", 0.2076, 0.196, 0.5439], ["O", "4e", 0.2771, 0.0487, 0.7202], ["O", "4e", 0.2845, 0.065, 0.9104], ["O", "4e", 0.3986, 0.657, 0.8327], ["O", "4e", 0.4803, 0.1914, 0.3284]], "relaxed_in": "r²SCAN", "starting_structure": "a measured one from the Crystallography Open Database"}, "ground_state": {"method": "r²SCAN", "program": "our DFT code", "energy_above_hull_meV_per_atom": 0, "magnetic_order": "none"}, "notes_on_the_results": {"notes": ["Charges from +3 to −1 were calculated, in a supercell of 104 atoms whose images lie 10.4 Å apart. There, at one mean-value k-point, away from Γ, VASP relaxed 17 defect structures with PBEsol, and then, with r²SCAN, the best at each charge that the defect held. A relaxation stops, often at its first step in the second functional, once it is predicted to gain under 4 meV more in the first or 8 meV in the second, and that gain is counted. One that runs out of steps may have up to 50 meV left. The size correction (after Kumagai and Oba) uses a static permittivity of 20 to 27 by axis. Of three sites it is on the one that is lowest at a charge of −1, by 0.34 and 0.41 eV in PBEsol. Its other charges were started only there, and on another site its levels may differ. Of the ten sites that O has, only three were calculated.", "Aligned by the mean electrostatic potential, HSE06's valence-band top lies 0.61 eV below r²SCAN's, and its conduction-band bottom 0.32 eV above r²SCAN's, whose gap is 3.74 eV with the supercell's settings. These values leave out spin–orbit coupling, which narrows the ground state's gap by 0.10 eV. Unless it is said below, a deep level stays put while those edges move, so its depth changes by that edge's shift.", "At a charge of −1, it has 1 Te at 1.88 Å and 1 Ta at 1.90 Å, where O had 1 Te at 1.87 Å and 1 Ta at 2.03 Å. At a charge of +2, with one unpaired electron and 89% of the atoms' spin on one N and one O, it has 1 O at 1.33 Å and 1 Ta at 2.16 Å, where O had 1 Te at 1.87 Å and 1 Ta at 2.03 Å (of which 1 Te is now 2.11 Å away), and lies 0.3 Å off the site, and one O atom has moved 1.3 Å towards the defect's site. At a charge of +3, it has 1 O at 1.22 Å and 1 Ta at 2.23 Å, where O had 1 Te at 1.87 Å and 1 Ta at 2.03 Å (of which 1 Te is now 2.37 Å away), and lies 0.6 Å off the site, and one O atom has moved 1.2 Å towards the defect's site.", "At a charge of +1 it or the atoms near it can rearrange, but the best such structure that was found misses being stable by 0.39 eV where it comes nearest: it has 1 O at 1.47 Å, 1 Te at 1.98 Å and 1 Ta at 2.11 Å, where O had 1 Te at 1.87 Å and 1 Ta at 2.03 Å, and lies 0.7 Å off the site.", "At a charge of 0 the defect can capture an electron from the conduction-band bottom, which frees 2.83 eV. The atoms then move, by 4.3 amu^½ Å in mass-weighted distance, and give 1.38 eV to phonons, so the emission peaks at 1.45 eV. Of that relaxation, 0.29 eV is the correction for the cell's size, mostly for the ions' polarisation beyond it. The motion and its forces are only those within the cell. By the forces that set off that motion, the phonons' mean energy is 53 meV, and so the Huang–Rhys factor is 26. That makes the band 0.64 eV wide at half its height in the cold, and 0.72 eV at 300 K. The two states' parabolas cross 0.38 eV up, which is the classical barrier to capture without light. Any error in HSE06's gap passes into these energies. This capture is at the level (0/−1), 1.84 eV above the valence-band top and 2.83 eV below the conduction-band bottom. That isn't among the levels above, since the state at a charge of 0 misses being stable by 0.12 eV where it comes nearest. In that state, with one unpaired electron and 74% of the atoms' spin on one N, it has 1 Te at 1.95 Å and 1 Ta at 2.12 Å, where O had 1 Te at 1.87 Å and 1 Ta at 2.03 Å, and lies 0.3 Å off the site. Stiff modes rule the phonons' mean energy, so the Huang–Rhys factor is a lower bound. The electron is taken from its band's edge, though by this method it first traps itself in this crystal, by 0.43 eV, which would lower the zero-phonon line by as much. In our tests in GaN, this method's emission peaks were 0.15 to 0.9 eV too low.", "The closed shell at a charge of +1 came out unstable beside a stable open one, from whose structure it wasn't started. So a lower form or spin of it may have been missed, and its energy and levels aren't settled.", "These numbers aren't settled, and are only for information. The charges that came out stable are +3, +2 and −1. With the Fermi level at the valence-band top, the formation energy came out at 2.47 eV at a charge of +1. Counted from the valence-band top, the runs put the level (+2/−1) at 1.97 eV.", "N₂ and O₂ are taken as no richer than at 1000 K and 1 bar, and all else is at 0 K. With the Fermi level less than 0.55 eV above the valence-band top its energy is below zero, so it would form until it had pushed the Fermi level back."]}, "run_times": {"this_property": ["Our DFT code, r²SCAN single point (52 atoms, 18 k-points): 15 s on 16 vCPUs (Intel Xeon).", "Our DFT code, HSE06 single point with band energies (52 atoms, 8 k-points, bands at 2 k-points): 2.1 min on 32 vCPUs (AMD EPYC).", "Our DFT code, r²SCAN single point with band energies (52 atoms, 24 k-points, bands at 4 k-points): 11 s on 16 vCPUs (AMD EPYC).", "Our DFT code, r²SCAN DFPT Γ-point phonons, permittivity and Born charges with their ground state (52 atoms, 18 k-points, further k-points of its own for the field's response): 2.8 min on 16 vCPUs (AMD EPYC).", "pydefect, finite-size charge corrections, 20 runs: 1 to 3 s each on 4 vCPUs (AMD EPYC), summing to 38 s.", "Its runs, timed or not, include those on the perfect crystal, and any on an element, but not those behind its hull of competing phases."]}}